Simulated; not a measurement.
{"film": "amorphous In–Ga–Zn oxide (In:Ga:Zn = 1:1:2)", "defect": "an oxygen vacancy", "method": "Plane-wave PAW DFT in VASP 6.6.1, with the potentials In_d, Ga_d_GW, Zn, O and H, at 450 eV, in a periodic amorphous cell of about 72 metal atoms, made self-consistent at the one k-point (¼, ¼, ¼). Each run begins with a rough one in PBEsol, which in a charged cell gives a BRMIX warning, as it starts from neutral atoms. Every run is a single point at a structure that r²SCAN relaxed in our DFT code, in a cell that a learned potential had quenched. A defect's structure is a minimum from a search about one site. It needn't be the lowest there, nor its charge the stable one. The cell has one defect for about 100 O, and a uniform background cancels any charge. Its O are matched to the perfect film's by the least movement, which also names any vacant site, and a distance from the defect is from the nearest of that site and its H. r²SCAN and LAK are meta-GGAs, and HSE06 is a screened hybrid. A quadrupole coupling, as NMR sees it, is C_Q = eQV_zz/h, where V_zz is the largest principal value in size of the electric field gradient at the nucleus, with the atoms at rest and no spin. η is that tensor's asymmetry, from 0 to 1, and near 1 the sign of C_Q means little. Q is 2.85783 for ²H, −25.58 for ¹⁷O, 772 for ¹¹⁵In, 107 for ⁷¹Ga and 122 for ⁶⁷Zn, in mb (Pyykkö, Mol. Phys. 116, 1328, 2018), the last good to 8%. The cores are frozen, so their polarisation is left out. The atoms described are any H, any hydroxyl's O, the nearest metal to any H on metal and, where electrons are trapped, the nearby metal or pair of metals whose spheres gain most s electrons in r²SCAN. Beside an H, those must also match the metals that hold the electrons in our DFT code. If that leaves no O or no metal, the most changed one is added, which is that within 4 Å whose 1s level the defect moves most, up or down. In, Ga and Zn count as bonded to O within 2.65, 2.35 and 2.5 Å, and to H within 2.45, 2.2 and 2.25, and H to O within 1.3.", "film's_making": "The film is modelled by 8 cubic, periodic and stoichiometric cells of 162 atoms, with no surface and no hydrogen of their own. A learned potential cooled each from a melt, at 30 K/ps from 1,900 to 700 K, at no pressure. Most compositions were cooled more slowly, but those like this one then tend to crystallise. r²SCAN relaxed the cells to zero pressure, though a cube keeps a shear stress of about 1 GPa, and aged them: it put a vacancy (neutral, and +2) or a proton at each O, or a hydride beside each metal atom, relaxed, undid that and relaxed again, and kept any form that was over 0.04 eV lower with no O–O or metal–metal bond. A wider search can still find lower ones. A sputtered or ALD film isn't made so, and its structure may differ.", "known_errors": "Against PySCF's r²SCAN with all electrons in 11 small molecules, the gradients at In, Ga and Zn were on average 10 to 12% too small with the usual potentials, and 2 to 4% with semicore ones, which free the next s and p shells. With either they were about 4% too small at O, and 3% too large at H. In four cells of amorphous InGaZnO₄, semicore potentials raised In's by 10%, Ga's by 9% and Zn's by 4%. No value here is corrected for that. In five defects' cells with the usual potentials, a cutoff of 600 eV or four k-points moved an element's in r²SCAN by under 1% on average. No larger cell was tried, and no second code has repeated a film.", "lab_check": "Against seven measured couplings of Zn, Ga and O in crystalline oxides and hydroxides, r²SCAN's median miss was 20%, which misses our bar of 15%, LAK's 20% and HSE06's 18%. r²SCAN's were 20 to 26% too small at three Ga, 43% at the one Zn, and up to 17% too large at three O. With semicore potentials, which we tried afterwards, its median miss was 18%. We found none at In or H, or in a film.", "series": "Quadrupole couplings: oxygen vacancies in amorphous In–Ga–Zn oxide (In:Ga:Zn = 1:1:2)", "cell": {"name": "cell 8, site 79", "atoms_with_no_defect": "In18 Ga18 Zn36 O90", "side_Å": 12.73, "film's_density_g/cm³": 5.67}, "charge": "0", "metals_about_the_vacant_site_in_the_perfect_film": "Ga2Zn", "atoms_within_4_Å_of_the_defect_or_described_below,_by_their_numbers_in_this_cell,_xyz_in_Å": "the vacant site: 0.00 0.00 0.00; Zn 68: -1.16 -0.20 0.91; O 118: 0.43 0.74 1.45; Ga 20: -0.68 -1.06 -1.35; Ga 31: 1.46 1.55 0.11; O 131: 0.64 -0.32 -2.66; O 91: 0.64 2.46 -1.22; O 152: 0.17 -2.71 -1.10; O 159: 2.88 0.67 -0.64; Zn 63: 2.31 -0.86 -1.82; O 88: -2.59 1.05 1.48; O 139: -2.01 -1.76 1.72; Zn 57: 1.43 -2.95 0.39; Zn 64: 0.62 1.63 -2.97; O 84: -2.49 -1.45 -1.95; Ga 30: 0.99 1.98 2.72; O 95: -2.68 2.22 -0.95; In 7: -3.45 0.30 -1.13; O 146: 0.52 -2.94 2.12; O 93: 2.10 2.70 1.43; O 134: 2.96 -2.30 -0.71; Zn 70: 3.76 -0.91 0.56", "about_this_form": ["In r²SCAN this form's highest filled level lies 0.3 to 0.7 eV under the conduction edge. ", "The film doesn't go back once this defect is undone, so its changes include a lasting rearrangement."], "nuclei": [{"nucleus": "¹⁷O of atom 93", "is": "the most changed O within 4 Å", "neighbours_(and_how_many_O_each_metal_has)": "Ga at 1.85 Å (4 O), Ga at 1.87 Å (4 O), Zn at 1.89 Å (4 O)", "from_the_defect_Å": 3.71, "in_the_perfect_film": "Ga at 1.82 Å (4 O), Ga at 1.86 Å (4 O), Zn at 1.98 Å (4 O)", "moved_from_there_Å": 0.5, "in_the_perfect_film_in_r²SCAN": {"C_Q_MHz": 5.84, "η": 0.06}, "C_Q_MHz": {"r²SCAN": 4.27, "LAK": 3.97, "HSE06": 4.45}, "η": {"r²SCAN": 0.47, "LAK": 0.48, "HSE06": 0.45}}, {"nucleus": "⁷¹Ga of atom 20", "is": "a metal with a share of the trapped electrons", "neighbours": "O at 1.86, 1.94 and 2.00 Å; nearest metal Zn at 2.47 Å", "from_the_defect_Å": 1.85, "in_the_perfect_film": "O at 1.82, 1.88, 1.88 and 1.90 Å; nearest metal Zn at 2.92 Å", "moved_from_there_Å": 0.24, "s_electrons_gained_in_r²SCAN": 0.15, "in_the_perfect_film_in_r²SCAN": {"C_Q_MHz": 10.5, "η": 0.68}, "C_Q_MHz": {"r²SCAN": -19.4, "LAK": -20.8, "HSE06": -21.3}, "η": {"r²SCAN": 0.26, "LAK": 0.22, "HSE06": 0.25}}, {"nucleus": "⁶⁷Zn of atom 68", "is": "a metal with a share of the trapped electrons", "neighbours": "O at 1.93, 1.95 and 1.98 Å; nearest metal Ga at 2.47 Å", "from_the_defect_Å": 1.49, "in_the_perfect_film": "O at 1.90, 1.91, 1.99 and 2.03 Å; nearest metal Ga at 3.22 Å", "moved_from_there_Å": 0.8, "s_electrons_gained_in_r²SCAN": 0.07, "in_the_perfect_film_in_r²SCAN": {"C_Q_MHz": -17.5, "η": 0.55}, "C_Q_MHz": {"r²SCAN": 16.4, "LAK": 16.8, "HSE06": 17.2}, "η": {"r²SCAN": 0.91, "LAK": 0.81, "HSE06": 0.78}}], "other_atoms_within_4_Å": {"columns": "the atom (and its neighbours), its distance from the defect in Å, C_Q in MHz in the perfect film in r²SCAN, the same here in r²SCAN, LAK and HSE06, and η here in r²SCAN", "rows": ["O 118 (Ga2Zn) 1.69 5.28 4.83 4.47 5.04 0.36", "Ga 31 (4 O) 2.13 9.6 17.6 17.8 18.1 0.43", "O 131 (GaZn3) 2.75 -3.43 -2.93 -2.81 -2.97 0.92", "O 91 (InGaZn) 2.82 5.34 5.69 5.26 5.92 0.56", "O 152 (GaZn2) 2.93 4.42 4.01 3.77 4.22 0.67", "O 159 (GaZn3) 3.02 2.67 3.14 3.00 3.25 0.34", "Zn 63 (4 O) 3.07 14.0 -17.1 -17.3 -17.9 0.47", "O 88 (Ga2Zn) 3.16 3.90 4.73 4.38 4.92 0.38", "O 139 (GaZn2) 3.18 4.42 4.70 4.26 4.94 0.38", "Zn 57 (5 O) 3.30 28.3 27.2 27.7 27.5 0.57", "Zn 64 (4 O) 3.44 -10.6 -11.3 -11.4 -11.8 0.71", "O 84 (InGa2) 3.48 6.50 5.48 5.10 5.75 0.55", "Ga 30 (4 O) 3.51 20.0 -21.6 -21.6 -22.5 0.47", "O 95 (InGaZn) 3.61 -3.67 -3.77 -3.45 -3.99 0.87", "In 7 (4 O) 3.64 -251 203 -199 -213 0.99", "O 146 (Ga2Zn) 3.66 4.82 5.06 4.62 5.27 0.67", "O 134 (Zn4) 3.82 -2.64 -2.69 -2.58 -2.74 0.67", "Zn 70 (5 O) 3.91 27.1 28.2 28.9 28.6 0.95"]}, "run_times": ["r²SCAN ground state, with core levels and field gradients, in VASP, 2 runs (161 to 162 atoms): 724 to 813 s each on 16 vCPUs (AMD EPYC).", "LAK ground state, with core levels and field gradients, in VASP (161 atoms): 758 s on 16 vCPUs (AMD EPYC).", "HSE06 ground state, with core levels and field gradients, in VASP (161 atoms): 2,011 s on 16 vCPUs (Intel Xeon)."]}